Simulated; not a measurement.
{"formula": "Ti(SO4)2", "space_group": "R3", "property": "spin–orbit splittings at the band edges", "method": {"name": "r²SCAN with spin–orbit coupling", "program": "dft", "known_error": "In our tests on 11 semiconductors with no atom heavier than tellurium, r²SCAN's split-off energies were typically 5% under the measured ones (in Carrier and Wei, arXiv:cond-mat/0403409), while its gaps are usually too narrow, and its spin splittings have had only one test against measurement (Sakano et al., arXiv:1205.3005)."}, "notes": ["The bands, and so the gap, were made self-consistent with spin–orbit coupling, with no atom moved.", "Coordinates of k are in the reciprocal axes of the conventional cell.", "The remaining notes are on the crystal's structure and ground state.", "The gap in r²SCAN is typically 20 to 30% too narrow, by our tests."], "caution": "The crystal's structure or ground state is in some doubt; see the notes after the results.", "values": {"r²SCAN_gap_without_the_coupling_eV": 2.75, "r²SCAN_gap_with_the_coupling_eV": 2.75, "valence_top_at": "near k = (0.42, 0.08, 0.83)", "conduction_bottom_at": "zone-boundary point k = (0, 0, 1.5)", "valence_spin_splitting_meV": 2, "conduction_spin_splitting_meV": 0, "conduction_spin_splitting_coefficient_α_eV_Å": "under 0.05"}, "structure": {"cell": {"a": 8.244, "c": 22.873}, "sites": [["Ti", "3a", 0, 0, 0], ["Ti", "3a", 0, 0, 0.1995], ["Ti", "3a", 0, 0, 0.5015], ["S", "9b", 0.0056, 0.2969, 0.1027], ["S", "9b", 0.0532, 0.6666, 0.2694], ["O", "9b", 0.0341, 0.2103, 0.0486], ["O", "9b", 0.0421, 0.8291, 0.2441], ["O", "9b", 0.0787, 0.8602, 0.5539], ["O", "9b", 0.1491, 0.6715, 0.6147], ["O", "9b", 0.1522, 0.4447, 0.4281], ["O", "9b", 0.1689, 0.7233, 0.3194], ["O", "9b", 0.1857, 0.4518, 0.8153], ["O", "9b", 0.2016, 0.4422, 0.1217]], "relaxed_in": "r²SCAN", "starting_structure": "a calculated one from the Materials Project"}, "ground_state": {"method": "r²SCAN", "program": "dft", "energy_above_hull_meV_per_atom": 22, "magnetic_order": "none"}, "notes_on_the_results": {"notes": ["Without the coupling, neither edge is a threefold level that lies clear of the other bands, so no split-off energy is given.", "Spins at the valence edge: the band's two branches lie 2.0 meV apart. The edge lies 0.117 Å⁻¹ from the zone-boundary point k = (0.5, 0, 0.5), where time reversal makes them meet, and 5.5 meV higher than the band there. That is more than the splitting, so the edge has been moved by something else, and no linear coefficient describes it.", "Spins at the conduction edge: the band's two branches lie within 1 meV of each other. Near the zone-boundary point k = (0, 0, 1.5) they have no splitting that is linear in k, or one with a coefficient under 0.05 eV Å. The fit gives about 0.009, which is too small to be resolved here.", "The remaining notes are on the crystal's structure and ground state.", "The crystal lies 22 meV per atom above another structure of this formula, one from our own calculations in space group P-3."]}, "run_times": {"this_property": ["r²SCAN+SOC single point with band energies (33 atoms, 25 k-points, with a search for the band edges over many further k-points): 84 s on 16 vCPUs (AMD EPYC)."]}}